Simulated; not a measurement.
{"formula": "La2ScAg3", "space_group": "P4/mmm", "property": "orbital make-up of the electronic states", "method": {"name": "r²SCAN, with Löwdin's projections of the states", "program": "our DFT code", "known_error": "In our tests on 61 crystals, our DFT code and VASP agreed within 0.05 eV on a centre and 1 point on a share nine times in ten, but another choice of orbitals often changes a share by 10 to 60% of itself, and typically moves a centre by 0.1 eV, or by 0.3 for an early metal's d and 0.7 for a metal's p."}, "notes": ["Our DFT code projects the states on free atoms' orbitals, made orthogonal by Löwdin's method, and our own script averages over energy, so counts and shares are approximate.", "A shell's centre is the mean energy of the middle 80% of its filled states, over all its element's atoms, and its marks are the means around their 10% and 90% points. Its count includes its share of the bonds, so a formally empty shell has one too.", "Energies are from the Fermi level, and states are counted down to −12 eV, or −17 for La 5d and Sc 3d. A shell may have gaps between its marks, so its centre is a mean and needn't be a level. Weight in a distant band can pull a mark far out, and the centre too.", "Densities of states are of both spins, and are converged to about 5%, except beside narrow peaks and in dips. Those at the Fermi level are averaged over about 0.1 eV, so beside a steep edge they take in its tail.", "The rest of the states lies in shells that aren't named, such as most elements' outer s, or in no orbital, as between the atoms. Most metals' empty p shells aren't projected on, so their neighbours' counts and shares take in part of that weight.", "The d shells of La and Sc are wide enough to take in part of the neighbours' states, so their weight in the filled states and at the Fermi level can be too high.", "The f shell of La is empty in the free atom, so its count is mixed in from other states, and its weight in the filled states and at the Fermi level depends much on the projection."], "values": {"filled_shells": {"La 5d": {"electrons_per_atom": 2.4, "centre_eV": -1.62, "lower_mark_eV": -4.9, "upper_mark_eV": -0.2}, "La 4f": {"electrons_per_atom": 0.1, "centre_eV": -1.43, "lower_mark_eV": -5.1, "upper_mark_eV": -0.1}, "Sc 3d": {"electrons_per_atom": 1.8, "centre_eV": -1.69, "lower_mark_eV": -5.3, "upper_mark_eV": -0.2}, "Ag 4d": {"electrons_per_atom": 9.7, "centre_eV": -5.13, "lower_mark_eV": -5.6, "upper_mark_eV": -4.6}}, "states_at_the_fermi_level_per_eV_per_atom": 0.92, "mean_states_per_eV_per_atom_in_ranges_from_the_fermi_level": {"−1.5 to 0 eV": 0.63, "−0.3 to 0 eV": 0.92, "0 to 0.3 eV": 1.04, "0 to 1.5 eV": 1.26}, "shares_at_the_fermi_level_percent": {"La 5d": 53, "Sc 3d": 18, "La 4f": 5, "Ag 4d": 4, "the rest": 19}, "states_at_the_fermi_level_per_eV_per_atom_of_its_element": {"La 5d": 1.48, "La 4f": 0.13, "Sc 3d": 1.02, "Ag 4d": 0.077}}, "structure": {"cell": {"a": 3.606, "c": 11.446}, "sites": [["La", "2g", 0, 0, 0.3201], ["Sc", "1a", 0, 0, 0], ["Ag", "1d", 0.5, 0.5, 0.5], ["Ag", "2h", 0.5, 0.5, 0.1315]], "relaxed_in": "r²SCAN", "starting_structure": "a calculated one from the Alexandria database"}, "ground_state": {"method": "r²SCAN", "program": "our DFT code", "energy_above_hull_meV_per_atom": 31, "magnetic_order": "none"}, "notes_on_the_results": {"notes": ["Within 1.5 eV of the Fermi level the density of states, per eV and atom and averaged over about 0.1 eV, is highest (2.32) at the upper end of that range. Within 1.5 eV of the Fermi level it is lowest (0.19) at the lower end of that range."]}, "run_times": {"this_property": ["Our DFT code, r²SCAN single point with density of states (6 atoms, 300 k-points, 1,944-point k-mesh for the density of states): 39 s on 4 vCPUs (AMD EPYC)."]}}